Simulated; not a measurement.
{"formula": "Y2Mn4Al3C3", "space_group": "C2/c", "property": "Bader charges", "method": {"name": "r²SCAN, with Bader's analysis of the density", "program": "our DFT code", "known_error": "In our tests on over 100 crystals, our DFT code's and VASP's mean charges of an element differed by 0.01 e in the median, and by about 0.3 e at most, in perchlorates, where our DFT code's match a calculation with all the electrons."}, "notes": ["Sites are numbered by element in the order of the structure's list, and are given only where an element's atoms differ by 0.05 e or more.", "A Bader charge is not an oxidation state: in a salt it's usually smaller, and in an alloy it also counts how the atoms share the space.", "Our own script averages the atoms' charges, and gives any maximum of the density on a bond between two like atoms of a non-metal or metalloid to those atoms.", "Electrons between the atoms, as in an electride, count as an atom's unless the density has a maximum there.", "The remaining notes are on the crystal's structure and ground state.", "r²SCAN can give a metal moments that are too large, or that the real one lacks, and can choose the wrong order."], "structure": {"cell": {"a": 9.346, "b": 5.361, "c": 13.644, "beta": 102.97}, "sites": [["Y", "8f", 0.0406, 0.0795, 0.8828], ["Mn", "8f", 0.1093, 0.4067, 0.0743], ["Mn", "8f", 0.2305, 0.4238, 0.4261], ["Al", "4e", 0, 0.4237, 0.25], ["Al", "8f", 0.2478, 0.165, 0.25], ["C", "4c", 0.25, 0.25, 0], ["C", "8f", 0.0924, 0.2777, 0.4996]], "relaxed_in": "r²SCAN", "starting_structure": "a calculated one from the Open Quantum Materials Database"}, "values": {"mean_charges_e": {"Y": 1.68, "Mn": 0.57, "Al": -0.31, "C": -1.57}, "charges_of_unlike_sites_e": {"Al1": -0.36, "Al2": -0.29, "C1": -1.61, "C2": -1.55}, "mean_basin_volumes_Å3": {"Y": 14.1, "Mn": 12.0, "Al": 18.3, "C": 11.8}}, "ground_state": {"method": "r²SCAN", "program": "our DFT code", "energy_above_hull_meV_per_atom": 17, "magnetic_order": "antiferromagnetic"}, "run_times": {"this_property": ["Our DFT code, r²SCAN single point with Bader charges (24 atoms, 288 k-points, spin-polarised): 2.4 min on 16 vCPUs (AMD EPYC)."]}}